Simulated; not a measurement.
{"formula": "HfO2", "space_group": "P2_1/c", "property": "a dopant's or impurity's charge states, levels and formation energy", "of": {"defect": "S on O's site", "site": ["O", "4e", 0.4299, 0.1661, 0.6561]}, "series": ["Guests on O's site in HfO2 (P2_1/c)", "S on O's site in different crystals"], "results": {"r²SCAN": {"method": {"name": "r²SCAN supercell at one k-point, searched from several starting structures in PBEsol, with more supplied afterwards, corrected for its size, and set against HSE06's band edges, with the energies of the states that are stable or nearly so from a larger supercell of 144 atoms", "program": "VASP 6.6.1 for the supercells and the alignment of the band edges, and our DFT code for the host's permittivities, gap in HSE06 and competing phases, with our own scripts for the search, the relaxations and the size correction", "known_error": "As it's run here, against 16 measured levels of s and p elements on a site (12 in Si or Ge), this method was 0.09 eV off on average, or 7% of the gap (34% at worst), where guessing mid-gap is 31% off. That passed our mark. It gave no value for 2 more. The tests of the method as it's run here weren't blind: the calculation, and our rules for which values count, were refined after results on those cases had been seen, though nothing was fitted to them. Formation energies were checked only for 8 interstitial 3d metals in Si, and were 0.43 eV (16%) from measured ones on average, and mostly too low.", "formation_energies": "They are VASP's, all lowered by 0.16 eV, which is our DFT code's difference from it on single points at a charge of 0, each with its own elements. That is because VASP's PAW files here are lighter. At a charge of +6 the shifted energy still lies about 0.17 eV above our DFT code's."}, "values": {"host_band_gap_in_HSE06_eV": 5.68, "stable_charges": [6, 2, 0, -2], "further_charges_may_be_stable": true, "transition_levels": [{"charges": "+6/+2", "above_valence_band_eV": 1.42, "below_conduction_band_eV": 4.27}, {"charges": "+2/0", "above_valence_band_eV": 1.93, "below_conduction_band_eV": 3.76}, {"charges": "0/-2", "above_valence_band_eV": 5.51, "below_conduction_band_eV": 0.17}], "formation_energy_with_fermi_level_at_valence_band_top_eV": {"+8": -7.01, "+6": -7.3, "+4": -4.42, "+3": -2.6, "+2": -1.64, "+1": 0.65, "0": 2.22, "-1": 7.9, "-2": 13.24}, "formation_energy_with_fermi_level_in_mid_gap_eV": 2.22, "growth_for_these_energies": {"favours_the_defect": "most", "chemical_potentials_from_elements_at_0_K_eV": {"S": 0.0, "O": -2.99}, "in_equilibrium_with": ["solid HfOS from the Materials Project"]}, "capture_of_a_carrier": {"charge_before": 2, "captures": "electron", "zero_phonon_line_eV": 3.4, "relaxation_energy_eV": 2.18, "mean_phonon_energy_meV": 50, "huang_rhys_factor": 44.0, "classical_barrier_to_nonradiative_capture_eV": 0.17, "emission_peak_if_radiative_eV": 1.21, "emission_width_at_300_K_eV": 0.9}}, "bader_charges": {"method": "Bader's partition of r²SCAN's density in our DFT code, on VASP's structures and spins, in units of e. They are usually much smaller than formal charges.", "by_the_cell's_charge": {"+6": {"guest": 2.68, "atom_that_it_replaces": -1.34, "nearest_neighbours": [{"element": "O", "count": 3, "mean_charge": -1.38, "in_the_perfect_crystal": -1.37}]}, "+2": {"guest": -0.15, "atom_that_it_replaces": -1.34, "nearest_neighbours": [{"element": "O", "count": 1, "mean_charge": -1.18, "in_the_perfect_crystal": -1.34}]}, "0": {"guest": -1.16, "atom_that_it_replaces": -1.34, "nearest_neighbours": [{"element": "Hf", "count": 3, "mean_charge": 2.64, "in_the_perfect_crystal": 2.73}, {"element": "O", "count": 5, "mean_charge": -1.35, "in_the_perfect_crystal": -1.36}]}, "−2": {"guest": -1.31, "atom_that_it_replaces": -1.34, "nearest_neighbours": [{"element": "Hf", "count": 4, "mean_charge": 2.48, "in_the_perfect_crystal": 2.73}, {"element": "O", "count": 4, "mean_charge": -1.36, "in_the_perfect_crystal": -1.36}]}}}, "second_code": {"method": "Our DFT code repeated the stable states in r²SCAN as single points on VASP's structures and spins, with its own PAW files and its own energies of the elements. It then searched each for a lower electronic state, with the spin free and the atoms held. The structures, the band edges, any change in a larger supercell and any hydrogen-like estimate are taken from the first calculation, so those aren't checked.", "levels_above_valence_band": {"(+6/+2)": {"VASP_eV": 1.42, "dft_eV": 1.46, "difference_as_percent_of_the_gap": 0.7}, "(+2/0)": {"VASP_eV": 1.93, "dft_eV": 1.93, "difference_as_percent_of_the_gap": 0.1}, "(0/−2)": {"VASP_eV": 5.51, "dft_eV": 5.55, "difference_as_percent_of_the_gap": 0.6}}, "formation_energy_from_the_elements_in_mid_gap": {"VASP_eV": 5.37, "dft_eV": 5.21, "difference_as_percent": -3.0}, "search_by_charge": {"+6": "It found no state more than 0.05 eV lower.", "+2": "It found no state more than 0.05 eV lower.", "0": "It found no state more than 0.05 eV lower.", "−2": "It found no state more than 0.05 eV lower."}}, "g0w0": {"method": "Our DFT code ran G₀W₀ from r²SCAN, without spin–orbit coupling, on the host's own cell, with a k-mesh of 3×3×3, and on the defect's closed shells, with the supercell's 72 sites and one k-point. A closed shell's quasiparticle gives the level with the atoms held, and our own code corrects that for the cell's size, taking its charge as a point. VASP's energy of the relaxation that follows is added where an electron leaves, and subtracted where one arrives. A level that takes several electrons at once is the mean of its steps. These levels weren't converged in the cell's size or checked against measurements, and a d or f level can depend strongly on the functional from which G₀W₀ starts.", "host's_gap_eV": 6.11, "levels": {"(+2/0)": {"r²SCAN's_level_as_percent_of_HSE06's_gap": 34, "G₀W₀'s_level_above_its_valence_band_eV": 2.09, "as_percent_of_its_gap": 34, "steps": [{"from_charge": 2, "to_charge": 1, "G₀W₀'s_level_with_the_atoms_held_eV": 4.81, "r²SCAN's_relaxation_energy_eV": 2.18, "change_in_a_larger_supercell_eV": -0.04}, {"from_charge": 0, "to_charge": 1, "G₀W₀'s_level_with_the_atoms_held_eV": 0.75, "r²SCAN's_relaxation_energy_eV": 0.88, "change_in_a_larger_supercell_eV": -0.04}]}}}}, "HSE06": {"method": {"name": "HSE06 supercell at one k-point, with the atoms relaxed from where r²SCAN left them after a search in PBEsol, and from the structures that were supplied afterwards, and corrected for its size, with r²SCAN's changes of energy in a larger supercell of 144 atoms", "program": "Our DFT code, after the semilocal runs in VASP 6.6.1, with our own scripts for the search, the relaxations and the size correction", "known_error": "As it's run here, against 18 measured levels of s and p elements on a site (13 in Si or Ge), this method was 0.08 eV off on average, or 9% of the gap (36% at worst), and mostly too high, where guessing mid-gap is 32% off. That passed our mark. The tests of the method as it's run here weren't blind: the calculation, and our rules for which values count, were refined after results on those cases had been seen, though nothing was fitted to them."}, "values": {"host_band_gap_eV": 5.72, "stable_charges": [8, 6, 2, 0, -1], "further_charges_may_be_stable": true, "transition_levels": [{"charges": "+8/+6", "above_valence_band_eV": 0.02, "below_conduction_band_eV": 5.71}, {"charges": "+6/+2", "above_valence_band_eV": 1.61, "below_conduction_band_eV": 4.12}, {"charges": "+2/0", "above_valence_band_eV": 2.03, "below_conduction_band_eV": 3.69}, {"charges": "0/-1", "above_valence_band_eV": 5.58, "below_conduction_band_eV": 0.14}]}}, "DD-RSH-CAM": {"method": {"name": "DD-RSH-CAM supercell at one k-point, with the atoms relaxed from where r²SCAN left them after a search in PBEsol, and from the structures that were supplied afterwards, and corrected for its size, with r²SCAN's changes of energy in a larger supercell of 144 atoms", "program": "Our DFT code, after the semilocal runs in VASP 6.6.1, with our own scripts for the search, the relaxations and the size correction", "known_error": "As it's run here, against 16 measured levels of s and p elements on a site (13 in Si or Ge), this method was 0.10 eV off on average, or 10% of the gap (42% at worst), and mostly too high, where guessing mid-gap is 31% off. That passed our mark. It gave no value for 2 more. The tests of the method as it's run here weren't blind: the calculation, and our rules for which values count, were refined after results on those cases had been seen, though nothing was fitted to them."}, "values": {"host_band_gap_eV": 6.84, "stable_charges": [8, 6, 2, 0, -1, -2], "further_charges_may_be_stable": true, "transition_levels": [{"charges": "+8/+6", "above_valence_band_eV": 0.82, "below_conduction_band_eV": 6.02}, {"charges": "+6/+2", "above_valence_band_eV": 2.39, "below_conduction_band_eV": 4.46}, {"charges": "+2/0", "above_valence_band_eV": 2.76, "below_conduction_band_eV": 4.08}, {"charges": "0/-1", "above_valence_band_eV": 6.35, "below_conduction_band_eV": 0.49}, {"charges": "-1/-2", "above_valence_band_eV": 6.39, "below_conduction_band_eV": 0.45}], "capture_of_a_carrier": {"charge_before": -1, "captures": "hole", "zero_phonon_line_eV": 6.35, "relaxation_energy_eV": 0.86, "mean_phonon_energy_meV": 64, "huang_rhys_factor": 13.4, "classical_barrier_to_nonradiative_capture_eV": 8.78, "emission_peak_if_radiative_eV": 5.49, "emission_width_at_300_K_eV": 0.6}}}}, "agreement": "The functionals r²SCAN, HSE06 and DD-RSH-CAM agree that this defect can turn positive (a donor level) or negative (an acceptor level), but not on its charges: in r²SCAN it is stable at a charge of +6, +2, 0 and −2; in HSE06 at +8, +6, +2, 0 and −1; in DD-RSH-CAM at +8, +6, +2, 0, −1 and −2. A level counts here however deep it is, and needn't dope the crystal. Further charges may be stable in each. Of the levels that can be compared, (+8/+6) differs most: HSE06 and DD-RSH-CAM put it 0% and 12% of the way up their gaps, and differ by 12% of the gap. These results aren't independent: they share the structures that were supplied, the hybrids otherwise start from r²SCAN's structures and spins, or from each other's, and try no other charge, and r²SCAN takes HSE06's band edges.", "formation_energy_from_the_elements_in_mid_gap": {"about": "The guest comes from its element at 0 K, and any atom that it replaces returns to its own, so no compound limits their chemical potentials. The Fermi level is in the middle of HSE06's gap, and each method has its own lowest charge there. The elements have r²SCAN's structures and magnetic orders in each method, but for weak moments and moves worth under 0.05 eV, and any change that r²SCAN found in a larger supercell is added in each, unless the notes on HSE06 say otherwise. Unless it's noted otherwise, the r²SCAN and rev-vdW-DF2 values are VASP's, shifted by our DFT code's difference from it on single points in r²SCAN. The HSE06 value comes from the same code and supercells as its levels, with no dispersion forces. The rev-vdW-DF2 value comes from single points in VASP on r²SCAN's structures and spins, at each charge within 0.5 eV of the lowest in r²SCAN. HSE06's and rev-vdW-DF2's formation energies haven't been checked against measurements.", "r²SCAN": {"program": "VASP, shifted towards our DFT code", "charge": 0, "energy_eV": 5.21}, "HSE06": {"program": "our DFT code", "charge": 0, "energy_eV": 5.1, "by_charge_with_fermi_level_at_valence_band_top_eV": {"+8": -5.43, "+6": -5.39, "+2": 1.03, "0": 5.1, "−1": 10.68}}, "rev-vdW-DF2": {"program": "VASP, shifted towards our DFT code", "charge": 0, "energy_eV": 5.02}, "agreement": {"on_the_sign": "they agree", "spread_eV": 0.19, "spread_as_percent_of_the_mean_size": 4}}, "explaining_quantities": {"about": "These are for the first supercell, and the charges that came out stable, except those whose energy is only an estimate. Each functional relaxes from the last one's structure, and stops once it's predicted to gain under 8 meV more (16 in r²SCAN, after its first step), so distances may be a few hundredths of an Å off its own minimum, or still the last one's. One k-point can split bonds that should be equal, by as much as 6% for a soft centre in a narrow gap, and so a splitting of that size doesn't show a real distortion. A guest's move off its site may be false too. Orbitals are Kohn–Sham ones at the supercell's one k-point, which misses the band edges, and count from that functional's own valence-band top with no correction for the cell's charge, so they aren't transition levels. The nearest atoms needn't all be bonded.", "host_band_edges_on_r²SCAN's_structure_with_the_mean_potentials_aligned": {"r²SCAN": {"valence_band_top_eV": 0.0, "conduction_band_bottom_eV": 4.55}, "HSE06": {"valence_band_top_eV": -0.7, "conduction_band_bottom_eV": 4.98}}, "host_static_permittivity_in_r²SCAN_principal_values": [14.6, 18.2, 20.1], "r²SCAN": {"moments_and_shares": "within VASP's atomic spheres", "nearest_atoms_of_the_replaced_atom_Å": {"Hf": [2.04, 2.05, 2.13], "O": [2.53]}, "by_charge": {"+6": {"nearest_atoms_Å": {"O": [1.52, 1.54, 1.54], "Hf": [2.55]}, "guest_off_its_site_Å": 3.06, "largest_move_of_a_host_atom_Å": 1.5, "the_cell's_moment_μB": 0, "highest_filled_orbital": {"eV": -0.16, "percent_on_the_guest": 2}, "lowest_empty_orbital": {"eV": 4.53, "percent_on_the_guest": 1}}, "+2": {"nearest_atoms_Å": {"O": [1.73, 2.52], "Hf": [2.48, 2.51]}, "guest_off_its_site_Å": 1.34, "largest_move_of_a_host_atom_Å": 0.28, "the_cell's_moment_μB": 0, "highest_filled_orbital": {"eV": 0.28, "percent_on_the_guest": 28}, "lowest_empty_orbital": {"eV": 3.59, "percent_on_the_guest": 27}}, "0": {"no_atom_moved_in_this_functional": true, "nearest_atoms_Å": {"Hf": [2.37, 2.38, 2.55], "O": [2.67, 2.69, 2.75, 2.78, 2.83, 2.93]}, "guest_off_its_site_Å": 0.73, "largest_move_of_a_host_atom_Å": 0.37, "the_cell's_moment_μB": 0, "highest_filled_orbital": {"eV": 0.69, "percent_on_the_guest": 42}, "lowest_empty_orbital": {"eV": 4.73, "percent_on_the_guest": 0}}, "-2": {"nearest_atoms_Å": {"Hf": [2.35, 2.43, 2.5, 2.67], "O": [2.55, 2.57, 2.63, 2.81, 2.91]}, "guest_off_its_site_Å": 1.11, "largest_move_of_a_host_atom_Å": 0.47, "the_cell's_moment_μB": 0, "highest_filled_orbital": {"eV": 4.0, "percent_on_the_guest": 2}, "lowest_empty_orbital": {"eV": 4.8, "percent_on_the_guest": 0}}}}, "HSE06": {"moments_and_shares": "Hirshfeld's and Voronoi's, in our DFT code", "nearest_atoms_of_the_replaced_atom_Å": {"Hf": [2.04, 2.05, 2.13], "O": [2.53]}, "by_charge": {"+8": {"nearest_atoms_Å": {"O": [1.46, 1.46, 1.47, 1.49]}, "guest_off_its_site_Å": 2.47, "largest_move_of_a_host_atom_Å": 0.96, "the_cell's_moment_μB": 0, "highest_filled_orbital": {"eV": -0.16, "percent_on_the_guest": 0}, "lowest_empty_orbital": {"eV": 5.55, "percent_on_the_guest": 2}}, "+6": {"nearest_atoms_Å": {"O": [1.51, 1.53, 1.53], "Hf": [2.55]}, "guest_off_its_site_Å": 3.05, "largest_move_of_a_host_atom_Å": 1.5, "the_cell's_moment_μB": 0, "highest_filled_orbital": {"eV": -0.11, "percent_on_the_guest": 4}, "lowest_empty_orbital": {"eV": 5.7, "percent_on_the_guest": 1}}, "+2": {"nearest_atoms_Å": {"O": [1.71, 2.53], "Hf": [2.48, 2.53]}, "guest_off_its_site_Å": 1.36, "largest_move_of_a_host_atom_Å": 0.28, "the_cell's_moment_μB": 0, "highest_filled_orbital": {"eV": 0.42, "percent_on_the_guest": 35}, "lowest_empty_orbital": {"eV": 4.85, "percent_on_the_guest": 34}}, "0": {"nearest_atoms_Å": {"Hf": [2.36, 2.38, 2.54], "O": [2.68, 2.69, 2.76, 2.79, 2.84, 2.93]}, "guest_off_its_site_Å": 0.73, "largest_move_of_a_host_atom_Å": 0.38, "the_cell's_moment_μB": 0, "highest_filled_orbital": {"eV": 0.87, "percent_on_the_guest": 50}, "lowest_empty_orbital": {"eV": 5.89, "percent_on_the_guest": 2}}, "-1": {"nearest_atoms_Å": {"Hf": [2.38, 2.39, 2.53], "O": [2.65, 2.71, 2.75, 2.82, 2.83, 2.96]}, "guest_off_its_site_Å": 0.7, "largest_move_of_a_host_atom_Å": 0.37, "the_cell's_moment_μB": 1, "moment_on_the_guest_μB": 0.02, "highest_filled_orbital": {"eV": 4.85, "percent_on_the_guest": 2}, "lowest_empty_orbital": {"eV": 5.9, "percent_on_the_guest": 2}}}}, "DD-RSH-CAM": {"moments_and_shares": "Hirshfeld's and Voronoi's, in our DFT code", "nearest_atoms_of_the_replaced_atom_Å": {"Hf": [2.04, 2.05, 2.13], "O": [2.52, 2.56]}, "by_charge": {"+8": {"nearest_atoms_Å": {"O": [1.44, 1.45, 1.46, 1.48], "Hf": [2.79]}, "guest_off_its_site_Å": 2.45, "largest_move_of_a_host_atom_Å": 0.98, "the_cell's_moment_μB": 0, "highest_filled_orbital": {"eV": -0.16, "percent_on_the_guest": 0}, "lowest_empty_orbital": {"eV": 6.66, "percent_on_the_guest": 2}}, "+6": {"nearest_atoms_Å": {"O": [1.5, 1.51, 1.51, 2.63], "Hf": [2.55]}, "guest_off_its_site_Å": 3.06, "largest_move_of_a_host_atom_Å": 1.49, "the_cell's_moment_μB": 0, "highest_filled_orbital": {"eV": -0.08, "percent_on_the_guest": 10}, "lowest_empty_orbital": {"eV": 6.78, "percent_on_the_guest": 1}}, "+2": {"nearest_atoms_Å": {"O": [1.68, 2.54], "Hf": [2.48, 2.52, 2.58]}, "guest_off_its_site_Å": 1.38, "largest_move_of_a_host_atom_Å": 0.29, "the_cell's_moment_μB": 0, "highest_filled_orbital": {"eV": 0.61, "percent_on_the_guest": 39}, "lowest_empty_orbital": {"eV": 6.06, "percent_on_the_guest": 32}}, "0": {"nearest_atoms_Å": {"Hf": [2.38, 2.39, 2.56], "O": [2.68, 2.68, 2.74, 2.79, 2.83, 2.92]}, "guest_off_its_site_Å": 0.74, "largest_move_of_a_host_atom_Å": 0.38, "the_cell's_moment_μB": 0, "highest_filled_orbital": {"eV": 1.15, "percent_on_the_guest": 54}, "lowest_empty_orbital": {"eV": 7.0, "percent_on_the_guest": 2}}, "-1": {"nearest_atoms_Å": {"Hf": [2.36, 2.4, 2.53], "O": [2.65, 2.7, 2.74, 2.82, 2.82, 2.95]}, "guest_off_its_site_Å": 0.7, "largest_move_of_a_host_atom_Å": 0.37, "the_cell's_moment_μB": 1, "moment_on_the_guest_μB": 0.02, "highest_filled_orbital": {"eV": 5.23, "percent_on_the_guest": 2}, "lowest_empty_orbital": {"eV": 7.0, "percent_on_the_guest": 2}}, "-2": {"nearest_atoms_Å": {"Hf": [2.36, 2.44, 2.52, 2.64], "O": [2.55, 2.56, 2.63, 2.81, 2.92, 2.93]}, "guest_off_its_site_Å": 1.15, "largest_move_of_a_host_atom_Å": 0.48, "the_cell's_moment_μB": 0, "highest_filled_orbital": {"eV": 4.97, "percent_on_the_guest": 9}, "lowest_empty_orbital": {"eV": 7.07, "percent_on_the_guest": 2}}}}}, "structure": {"host": {"relaxed_in": "r²SCAN", "relaxed_by": "our DFT code", "cell": {"a": 5.113, "b": 5.182, "c": 5.295, "beta": 99.47}, "sites": [["Hf", "4e", 0.2237, 0.0419, 0.2917], ["O", "4e", 0.052, 0.7423, 0.5215], ["O", "4e", 0.4299, 0.1661, 0.6561]], "starting_structure": "a measured one from the Crystallography Open Database"}, "defect_in_r²SCAN": {"supercell_vectors_Å": [[5.978, -5.182, -5.23], [5.978, 5.182, -5.23], [3.385, 0.0, 10.441]], "the_16_nearest_atoms_from_the_guest_by_charge_Å": {"+6": [["O", 1.04, -1.1, -0.15], ["O", 0.71, 1.33, -0.32], ["O", -0.94, -0.4, -1.15], ["Hf", -1.41, 0.21, 2.12], ["O", -2.35, 1.06, 0.57], ["O", 0.45, -1.04, 2.63], ["O", -1.76, -1.66, 1.55], ["O", 0.06, 1.59, 2.4], ["Hf", -0.15, -2.34, -1.84], ["O", -1.83, 1.89, -1.99], ["O", 1.39, -1.2, -2.79], ["Hf", 1.64, -2.61, 1.41], ["Hf", -3.11, 0.44, -1.32], ["Hf", 1.58, 2.71, 1.43], ["O", 1.03, 1.39, -2.99], ["Hf", -0.12, 2.97, -1.8]], "+2": [["O", -0.15, 1.2, 1.24], ["Hf", -1.14, 2.13, -0.56], ["Hf", 2.19, -0.77, -0.96], ["O", 0.87, -2.34, -0.37], ["Hf", -1.5, -0.38, 2.08], ["O", 0.28, -1.42, 2.34], ["O", -2.62, 0.85, 0.47], ["O", 2.66, 0.78, 0.41], ["O", -2.15, -1.8, 0.66], ["O", 0.74, 2.9, -0.35], ["O", -1.55, -1.74, -1.93], ["O", -1.95, 0.91, -2.17], ["O", 1.16, -1.21, -2.76], ["Hf", 1.61, 2.39, 1.61], ["Hf", -0.61, -0.32, -3.28], ["Hf", -3.19, -0.69, -0.94]], "0": [["Hf", -1.04, 2.12, 0.25], ["Hf", 2.23, -0.79, -0.25], ["Hf", -0.47, -0.3, -2.48], ["O", 1.04, -2.44, 0.35], ["O", -2.05, 0.89, -1.5], ["O", -0.31, 1.5, 2.29], ["O", -1.58, -1.89, -1.3], ["O", 1.3, -1.29, -2.16], ["O", -2.55, 0.84, 1.16], ["O", -1.99, -1.73, 1.36], ["O", 2.68, 0.75, 1.15], ["Hf", -1.29, -0.24, 2.72], ["O", 0.81, 2.95, 0.44], ["Hf", -3.07, -0.68, -0.28], ["O", 0.45, -1.3, 2.97], ["Hf", -0.85, -3.28, 0.15]], "-2": [["Hf", -1.92, 0.66, 1.19], ["Hf", 1.18, -2.02, 0.65], ["Hf", -1.35, -1.49, -1.48], ["O", -0.05, -0.22, -2.54], ["O", 2.45, -0.44, -0.63], ["O", -0.24, 2.07, 1.61], ["Hf", 1.5, 1.02, -1.95], ["O", 1.84, -0.51, 2.06], ["O", 0.31, -2.66, -1.14], ["O", 0.39, 2.64, -1.28], ["O", -3.0, -0.37, -0.57], ["O", -1.05, 0.03, 3.02], ["O", -2.47, 2.16, -0.3], ["O", 2.7, 2.13, -0.32], ["Hf", 1.1, 3.22, 0.65], ["Hf", 0.68, 1.11, 3.24]]}}}, "notes": {"on all the methods": ["Charges from +8 to −2 were calculated, in a supercell of 72 atoms whose images lie 9.5 Å apart. There, at one mean-value k-point, away from Γ, VASP relaxed 220 defect structures with PBEsol, and then, with r²SCAN, the best at each charge that the defect held. A relaxation stops, often at its first step in the second functional, once it is predicted to gain under 4 meV more in the first or 8 meV in the second (16 after its first step), and that gain is counted. One that runs out of steps may have up to 50 meV left. The size correction (after Kumagai and Oba) uses a static permittivity of 15 to 20 by axis. Of the structures in PBEsol, 92 began from random distortions on the reported site, at charges of +6, +5, +4, +3, +2, +1, 0, −1 and −2, and 17 of these came to no usable end. Where PBEsol left other forms near the best there, the lowest few were relaxed in r²SCAN too. Last, 14 in PBEsol began from the best structure of a nearby charge. That stage found no clearly lower state that is counted. After all that, four more structures on the reported site were supplied, since other runs of ours suggested a lower state or a further stable charge. At +8, +7, +6 and −1 there were four from a separate search of ours for the same defect, in r²SCAN and HSE06, whose moves of the atoms were copied from a wider supercell. Each was relaxed in r²SCAN in the first supercell and, if it was sound there, in the larger one, which decides. That lowered r²SCAN's own state by 1.23 eV at +6. At +8 and +7 it gave the only state that the defect holds by itself in r²SCAN. At −1 it gave no clearly lower state that is counted in r²SCAN. This study's search in PBEsol hadn't reached +8 and +7. No such find was supplied at other charges, whose changes in the larger supercell stay as they were. Any other site is compared with this one as it was before those finds. Each of two sites of O had its own search through the charges. The numbers here are for the site O2, on which the defect costs least in r²SCAN, to within 0.1 eV, in mid-gap.", "The levels on the other site are only for information, and are from r²SCAN's energies in the first supercell, counted from HSE06's valence-band top. On O1 it costs 0.26 eV more in mid-gap, and has (+4/0) at 1.80 eV; (0/−1) at 5.36 eV.", "An electron that might trap itself beside it wasn't sought.", "Only the nearest neighbours are listed, so longer bonds may be left out.", "An element's sites are numbered in the order in which the structure lists them.", "Every value leaves out spin–orbit coupling, which in r²SCAN hardly changes the host's gap.", "The host was relaxed with its symmetry kept. On a coarser k-mesh that both codes took, VASP's gap with the supercell's PAW files differs from our DFT code's in HSE06 by −0.087 eV (−1.5%), and in DD-RSH-CAM by −0.165 eV (−2.4%). The conduction-band bottom is set by our DFT code's gap, so depths below it from VASP's cells would change by as much against VASP's own.", "DD-RSH-CAM's share of exact exchange comes from the electronic permittivity in r²SCAN, and wasn't made self-consistent. Fitted to the screening in the random-phase approximation on r²SCAN's bands, its inverse range is 1.51 Å⁻¹.", "The search can still miss a lower structure. In 91 settled defects of a random sample, twelve further random starting structures at each charge that they held lowered the least energy at some Fermi level by over 0.1 eV in 11, in r²SCAN's first supercell. The median of those falls was 0.4 eV (17% of the gap), and the largest 1.9 eV. Counting unstable charges too, 27 of 424 states fell by over 0.1 eV. This record's values include no such further random structures.", "To scale any error here, 0.1 eV is 1.8% of this crystal's gap in HSE06. The tests and other runs of ours that the methods' notes cite mostly used earlier builds of the programs."], "on r²SCAN": ["Aligned by the mean electrostatic potential, HSE06's valence-band top lies 0.70 eV below r²SCAN's, and its conduction-band bottom 0.43 eV above r²SCAN's, whose gap is 4.55 eV with the supercell's settings. Unless it is said below, a deep level stays put while those edges move, so its depth changes by that edge's shift.", "With r²SCAN, VASP also relaxed the states that are stable or nearly so in a larger supercell, of 144 atoms whose images lie 12.4 Å apart, and corrected them likewise. That changed their energies by +0.43 eV at +8, +0.52 eV at +7, +0.11 eV at +6, +0.13 eV at +5, +0.08 eV at +4, +0.05 eV at +3, +0.07 eV at +2, +0.03 eV at +1, −0.01 eV at 0, +0.03 eV at −1 and +0.03 eV at −2. The results include those changes, while the structures and the relaxation that follows a capture are the first cell's. Any other charge takes the change of the nearest one that was repeated. Counting from the valence-band top, the first cell alone gave (+8/+6) at 0.01 eV; (+6/+2) at 1.43 eV; (+2/0) at 1.97 eV; (0/−2) at 5.49 eV.", "The level (+6/+2) takes more than one electron at once (negative U), and there the charge +5 lies 1.06 eV higher, +4 lies 0.05 eV higher and +3 lies 0.45 eV higher. The level (+2/0) takes more than one electron at once (negative U), and there the charge +1 lies 0.36 eV higher. The level (0/−2) takes more than one electron at once (negative U), and there the charge −1 lies 0.17 eV higher.", "At a charge of 0, it has 3 Hf at 2.37 to 2.55 Å and 5 O at 2.67 to 2.83 Å, where O had 3 Hf at 2.04 to 2.14 Å and 5 O at 2.53 to 2.93 Å, and lies 0.7 Å off the site. At a charge of +2, it has 1 O at 1.73 Å, where O had 3 Hf at 2.04 to 2.14 Å (of which 3 Hf are now 2.48 to 3.35 Å away), and lies 1.3 Å off the site. At a charge of −2, it has 4 Hf at 2.35 to 2.67 Å and 4 O at 2.55 to 2.81 Å, where O had 3 Hf at 2.04 to 2.14 Å and 2 O at 2.83 to 2.93 Å, and lies 1.1 Å off the site. At a charge of +6, it has 3 O at 1.53 Å, where O had 3 Hf at 2.04 to 2.14 Å (of which 3 Hf are now 3.45 to 4.81 Å away), and lies 3.1 Å off the site, and 2 Hf atoms have moved 1.3 to 1.5 Å away from the defect's site.", "At a charge of +4 it or the atoms near it can rearrange, but the best such structure that was found misses being stable by 0.05 eV where it comes nearest: it has 3 O at 1.65 to 1.89 Å, where O had 3 Hf at 2.04 to 2.14 Å (of which 3 Hf are now 2.53 to 3.38 Å away), and lies 1.9 Å off the site.", "At a charge of +2 the defect can capture an electron from the conduction-band bottom, which frees 3.40 eV. The atoms then move, by 4.4 amu^½ Å in mass-weighted distance, and give 2.18 eV to phonons, so the emission peaks at 1.21 eV. Of that relaxation, 0.32 eV is the correction for the cell's size, mostly for the ions' polarisation beyond it. The motion and its forces are only those within the cell. By the forces that set off that motion, the phonons' mean energy is 50 meV, and so the Huang–Rhys factor is 44. That makes the band 0.78 eV wide at half its height in the cold, and 0.90 eV at 300 K. The two states' parabolas cross 0.17 eV up, which is the classical barrier to capture without light. Any error in HSE06's gap passes into these energies. This capture is at the level (+2/+1), 2.29 eV above the valence-band top and 3.40 eV below the conduction-band bottom. That isn't among the levels above, since the state at a charge of +1 misses being stable by 0.36 eV where it comes nearest. In that state, with one unpaired electron and 70% of the atoms' spin on one S and one O, it has 7 O at 2.42 to 2.93 Å and 4 Hf at 2.43 to 2.89 Å, where O had 3 Hf at 2.04 to 2.14 Å and 3 O at 2.53 to 2.93 Å, and lies 1.0 Å off the site. Stiff modes rule the phonons' mean energy, so the Huang–Rhys factor is a lower bound. In our tests of an earlier version of this method in GaN, emission peaks were 0.15 to 0.9 eV too low, or 4 to 26% of its gap.", "That near the conduction-band bottom, and at so high a charge, (0/−2) may not lie in the gap at all, given the error of the correction for the cell's size. At a charge of +6 the correction for the cell's size is 3.8 eV. It takes the charge as a point, and hasn't been tested here at so high a charge, so what rests on that state is less sure than usual.", "With the Fermi level at the valence-band top, the formation energy is −5.75 eV at a charge of +7 and −4.83 eV at +5. By these runs those charges are never stable, and in a larger cell the defect may not keep +7.", "O₂ is taken as no richer than at 1000 K and 1 bar, and all else is at 0 K. With the Fermi level less than 1.22 eV above the valence-band top its energy is below zero, so it would form until it had pushed the Fermi level back.", "The size correction reaches 7.6 eV in the first supercell, so the energy at a charge of +8, +6 and +4 is less sure. The level (0/−2) lies inside r²SCAN's own conduction band, and would leave the gap if it moved with that edge to HSE06's. HSE06 often makes so wide a gap too narrow, by a few tenths of an eV or, in the widest, by over 2 eV, so levels may lie further from one edge or both than is given, and one just inside the true gap may be missed. The edges' error also passes into the formation energies of charged states, and of those with a shallow or localised carrier.", "The search was cut short on the side of more positive charges, so one that isn't counted may be stable near the valence band.", "The chemical potentials rest on energies at 0 K in r²SCAN, by our DFT code, of the elements, the host and any competing phases, each relaxed within its symmetry and searched for lower magnetic states in small cells. Those phases were picked from lists of known and predicted crystals by earlier calculations and learned potentials' estimates, so one may have been missed. Unmeasured cells that seem to be only the host with a little of the guest weren't counted.", "The formation energy depends only on the difference between the two chemical potentials, and other pairs may give the same.", "Between the charges 0 and −2 this S's Bader charge changes by only 0.15 e, so the carriers that make that difference probably lie mostly on the host's atoms.", "At a charge of +6 it has moved so far that it is really an interstitial beside a vacancy."], "on HSE06": ["Our DFT code then relaxed the perfect cell and 13 of the defect's structures in HSE06, on the same lattice. The perfect cell's atoms hardly moved. The valence-band top and the gap of 5.72 eV are HSE06's by our DFT code for the crystal's own cell, whose atoms were relaxed likewise, but on a k-mesh and with its symmetry kept. That widened the gap by 0.04 eV.", "At each structure's end our DFT code searched for a lower electronic state, with the net spin free. The atoms were held in that search, so it can miss a state that is lower only once they have moved. For the states that count it found none more than 0.03 eV lower.", "Last, this hybrid relaxed the defect straight from each supplied structure. At +8, +7, +6 and −1 that gave the state that counts, whose gain on relaxing is from there.", "With r²SCAN, VASP also relaxed the states that are stable or nearly so in a larger supercell, of 144 atoms whose images lie 12.4 Å apart, and corrected them likewise. That changed their energies by +0.43 eV at +8, +0.52 eV at +7, +0.11 eV at +6, +0.13 eV at +5, +0.08 eV at +4, +0.05 eV at +3, +0.07 eV at +2, +0.03 eV at +1, −0.01 eV at 0, +0.03 eV at −1 and +0.03 eV at −2. HSE06 wasn't run in that cell, and its energies at those charges are given the same changes. Any other charge takes the change of the nearest one that was repeated. But the hybrid's state takes −0.03 eV at −1 instead, which is r²SCAN's change for another of its structures or spins.", "As the Fermi level rises through the gap, the defect's charge goes from +8 to +6, then +2, then 0, then −1. (+8/+6) lies 0.02 eV above the valence-band top and 5.71 eV below the conduction-band bottom. It takes more than one electron at once (negative U), and there the charge +7 lies 1.63 eV higher. (+6/+2) lies 1.61 eV above the valence-band top and 4.12 eV below the conduction-band bottom. It takes more than one electron at once (negative U), and there the charge +5 lies 1.38 eV higher, +4 lies 0.17 eV higher and +3 lies 0.72 eV higher. (+2/0) lies 2.03 eV above the valence-band top and 3.69 eV below the conduction-band bottom. It takes more than one electron at once (negative U), and there the charge +1 lies 0.47 eV higher. (0/−1) lies 5.58 eV above the valence-band top and 0.14 eV below the conduction-band bottom.", "Counting from the valence-band top, the study from r²SCAN's energies, in HSE06's gap of 5.68 eV on r²SCAN's structure, has (+6/+2) at 1.42 eV; (+2/0) at 1.93 eV; (0/−2) at 5.51 eV.", "At a charge of 0, it has 3 Hf at 2.36 to 2.54 Å and 5 O at 2.68 to 2.84 Å, where O had 3 Hf at 2.04 to 2.14 Å and 5 O at 2.53 to 2.93 Å, and lies 0.7 Å off the site. At a charge of −1, with one unpaired electron and 52% of the atoms' spin on two Hf, it has 3 Hf at 2.38 to 2.53 Å and 5 O at 2.65 to 2.83 Å, where O had 3 Hf at 2.04 to 2.14 Å and 5 O at 2.53 to 2.93 Å, and lies 0.7 Å off the site. At a charge of +2, it has 1 O at 1.71 Å, where O had 3 Hf at 2.04 to 2.14 Å (of which 3 Hf are now 2.48 to 3.35 Å away), and lies 1.4 Å off the site. At a charge of +6, it has 3 O at 1.52 Å, where O had 3 Hf at 2.04 to 2.14 Å (of which 3 Hf are now 3.44 to 4.80 Å away), and lies 3.1 Å off the site, and 2 Hf atoms have moved 1.3 to 1.5 Å away from the defect's site. At a charge of +8, it has 4 O at 1.46 to 1.49 Å, where O had 3 Hf at 2.04 to 2.14 Å (of which 3 Hf are now 2.80 to 4.08 Å away), and lies 2.5 Å off the site, and 2 O atoms have moved 0.7 to 1.0 Å towards the defect's site.", "At a charge of −2 it can rearrange, but the best such structure that was found misses being stable by 0.02 eV where it comes nearest: it has 4 Hf at 2.37 to 2.63 Å and 4 O at 2.54 to 2.80 Å, where O had 3 Hf at 2.04 to 2.14 Å and 1 O at 2.94 Å, and lies 1.2 Å off the site.", "The defect's own relaxation in HSE06 gained 1.64 eV at +8, 1.18 eV at +7, 1.61 eV at +6, 0.03 eV at +5, 0.03 eV at +4, 0.02 eV at +3, 0.02 eV at +2, 0.01 eV at +1, 0.00 eV at 0, 0.24 eV at −1 and 0.02 eV at −2.", "The following capture's numbers are only for information, and aren't settled, since one of its two states isn't counted as stable. At a charge of +2 the defect can capture an electron from the conduction-band bottom, which frees 3.22 eV. The atoms then move, by 4.3 amu^½ Å in mass-weighted distance, and give 2.22 eV to phonons, so the emission peaks at 1.00 eV. Of that relaxation, 0.34 eV is the correction for the cell's size, mostly for the ions' polarisation beyond it. The motion and its forces are only those within the cell. By the forces that set off that motion, the phonons' mean energy is 51 meV, and so the Huang–Rhys factor is 43. That makes the band 0.79 eV wide at half its height in the cold, and 0.91 eV at 300 K. The two states' parabolas cross 0.11 eV up, which is the classical barrier to capture without light. Any error in HSE06's gap passes into these energies. This capture is at the level (+2/+1), 2.50 eV above the valence-band top and 3.22 eV below the conduction-band bottom. That isn't among the levels above, since the state at a charge of +1 misses being stable by 0.47 eV where it comes nearest. In that state, with one unpaired electron and 74% of the atoms' spin on one S and one O, it has 6 O at 2.39 to 2.85 Å and 4 Hf at 2.44 to 2.91 Å, where O had 3 Hf at 2.04 to 2.14 Å and 2 O at 2.53 to 2.93 Å, and lies 1.0 Å off the site.", "That near the valence-band top, and at so high a charge, (+8/+6) may not lie in the gap at all, given the error of the correction for the cell's size. At a charge of +8 the correction for the cell's size is 6.1 eV. It takes the charge as a point, and hasn't been tested here at so high a charge, so what rests on that state is less sure than usual. The study stops at a charge of +8, though the defect may have more electrons to lose. So a level may be missing where the Fermi level is low.", "In the study in r²SCAN, the last hole at a charge of +8 is bound hardly more deeply, if at all, than one that traps itself in the perfect crystal, which gains 0.40 eV with its self-interaction avoided. So it may belong or pass to the host, and that charge may not be stable. HSE06 often makes so wide a gap too narrow, by a few tenths of an eV or, in the widest, by over 2 eV, so levels may lie further from one edge or both than is given, and one just inside the true gap may be missed.", "At a charge of +6 and +8 it has moved so far that it is really an interstitial beside a vacancy."], "on DD-RSH-CAM": ["Our DFT code then relaxed the perfect cell and 13 of the defect's structures in DD-RSH-CAM, on the same lattice. The perfect cell's atoms moved by up to 0.02 Å, which gained 0.04 eV, and the defect's structures were given the same moves beforehand. The valence-band top and the gap of 6.84 eV are DD-RSH-CAM's by our DFT code for the crystal's own cell, whose atoms were relaxed likewise, but on a k-mesh and with its symmetry kept. That widened the gap by 0.09 eV. DD-RSH-CAM's share of exact exchange falls from 100% at short range to 22% at long range, which is the inverse of the crystal's electronic permittivity, and is half way between at 0.3 Å. Where a band edge is made of d levels whose shell isn't full, DD-RSH-CAM's gap can be far too wide: by 1 to 3 eV in the monoxides from MnO to NiO (Liu et al., 2020, J. Phys.: Condens. Matter 32, 015502). In our tests it is 0.7 eV too wide in TiO₂, whose shell is empty, and in LiCoO₂, whose cobalt has no moment, it is 6.5 eV where HSE06 gives 4.2.", "At each structure's end our DFT code searched for a lower electronic state, with the net spin free. The atoms were held in that search, so it can miss a state that is lower only once they have moved. For the states that count it found none more than 0.03 eV lower.", "Last, this hybrid relaxed the defect straight from each supplied structure. At +8, +7, +6 and −1 that gave the state that counts, whose gain on relaxing is from there.", "With r²SCAN, VASP also relaxed the states that are stable or nearly so in a larger supercell, of 144 atoms whose images lie 12.4 Å apart, and corrected them likewise. That changed their energies by +0.43 eV at +8, +0.52 eV at +7, +0.11 eV at +6, +0.13 eV at +5, +0.08 eV at +4, +0.05 eV at +3, +0.07 eV at +2, +0.03 eV at +1, −0.01 eV at 0, +0.03 eV at −1 and +0.03 eV at −2. DD-RSH-CAM wasn't run in that cell, and its energies at those charges are given the same changes. Any other charge takes the change of the nearest one that was repeated. But the hybrid's state takes −0.03 eV at −1 instead, which is r²SCAN's change for another of its structures or spins.", "As the Fermi level rises through the gap, the defect's charge goes from +8 to +6, then +2, then 0, then −1, then −2. (+8/+6) lies 0.82 eV above the valence-band top and 6.02 eV below the conduction-band bottom. It takes more than one electron at once (negative U), and there the charge +7 lies 1.79 eV higher. (+6/+2) lies 2.39 eV above the valence-band top and 4.46 eV below the conduction-band bottom. It takes more than one electron at once (negative U), and there the charge +5 lies 1.56 eV higher, +4 lies 0.28 eV higher and +3 lies 0.82 eV higher. (+2/0) lies 2.76 eV above the valence-band top and 4.08 eV below the conduction-band bottom. It takes more than one electron at once (negative U), and there the charge +1 lies 0.52 eV higher. (0/−1) lies 6.35 eV above the valence-band top and 0.49 eV below the conduction-band bottom. (−1/−2) lies 6.39 eV above the valence-band top and 0.45 eV below the conduction-band bottom.", "Counting from the valence-band top, the study from r²SCAN's energies, in HSE06's gap of 5.7 eV, has (+6/+2) at 1.42 eV; (+2/0) at 1.93 eV; (0/−2) at 5.51 eV. That puts (+6/+2) 4.27 eV, (+2/0) 3.76 eV and (0/−2) 0.17 eV below HSE06's conduction-band bottom.", "At a charge of 0, it has 3 Hf at 2.38 to 2.56 Å and 5 O at 2.68 to 2.83 Å, where O had 3 Hf at 2.04 to 2.13 Å and 5 O at 2.52 to 2.95 Å, and lies 0.7 Å off the site. At a charge of −1, with one unpaired electron and 54% of the atoms' spin on two Hf, it has 3 Hf at 2.36 to 2.53 Å and 5 O at 2.65 to 2.82 Å, where O had 3 Hf at 2.04 to 2.13 Å and 5 O at 2.52 to 2.95 Å, and lies 0.7 Å off the site. At a charge of +2, it has 1 O at 1.68 Å, where O had 3 Hf at 2.04 to 2.13 Å (of which 3 Hf are now 2.48 to 3.36 Å away), and lies 1.4 Å off the site. At a charge of −2, it has 4 Hf at 2.36 to 2.64 Å and 4 O at 2.55 to 2.81 Å, where O had 3 Hf at 2.04 to 2.13 Å and 1 O at 2.95 Å, and lies 1.1 Å off the site. At a charge of +6, it has 3 O at 1.51 Å, where O had 3 Hf at 2.04 to 2.13 Å (of which 3 Hf are now 3.46 to 4.80 Å away), and lies 3.1 Å off the site, and 2 Hf atoms have moved 1.3 to 1.5 Å away from the defect's site.", "At a charge of +4 it can rearrange, but the best such structure that was found misses being stable by 0.28 eV where it comes nearest: it has 3 O at 1.60 to 1.86 Å, where O had 3 Hf at 2.04 to 2.13 Å (of which 3 Hf are now 2.52 to 3.39 Å away), and lies 1.9 Å off the site.", "The defect's own relaxation in DD-RSH-CAM gained 1.76 eV at +8, 1.25 eV at +7, 1.69 eV at +6, 0.09 eV at +5, 0.06 eV at +4, 0.06 eV at +3, 0.04 eV at +2, 0.04 eV at +1, 0.01 eV at 0, 0.24 eV at −1 and 0.03 eV at −2.", "At a charge of −1 the defect can capture a hole from the valence-band top, which frees 6.35 eV. The atoms then move, by 2.2 amu^½ Å in mass-weighted distance, and give 0.86 eV to phonons, so the emission peaks at 5.49 eV. Of that relaxation, 0.27 eV is the correction for the cell's size, mostly for the ions' polarisation beyond it. The motion and its forces are only those within the cell. By the forces that set off that motion, the phonons' mean energy is 64 meV, and so the Huang–Rhys factor is 13. That makes the band 0.55 eV wide at half its height in the cold, and 0.60 eV at 300 K. The two states' parabolas cross 8.8 eV up, which is the classical barrier to capture without light. Any error in DD-RSH-CAM's gap passes into these energies. Stiff modes rule the phonons' mean energy, so the Huang–Rhys factor is a lower bound. This hybrid's light, as it's calculated here, wasn't checked against measurement.", "At a charge of +8 the correction for the cell's size is 6.1 eV. It takes the charge as a point, and hasn't been tested here at so high a charge, so what rests on that state is less sure than usual. The study stops at a charge of +8, though the defect may have more electrons to lose. So a level may be missing where the Fermi level is low.", "The charge −1 is stable by only 0.02 eV, which is within this method's error, so it may not be stable at all. In the study in r²SCAN, the last hole at a charge of +8 is bound hardly more deeply, if at all, than one that traps itself in the perfect crystal, which gains 0.40 eV with its self-interaction avoided. So it may belong or pass to the host, and that charge may not be stable.", "At a charge of +6 it has moved so far that it is really an interstitial beside a vacancy."]}, "run_times": ["HSE06 single point, with a search for lower states, in our DFT code (72 atoms): 380 s on 8 vCPUs (AMD EPYC).", "HSE06 relaxation, with a search for lower states, in our DFT code, 5 runs (72 atoms): 234 to 1,600 s each on 8 vCPUs (AMD EPYC, Intel Xeon).", "HSE06 band edges of the host in our DFT code (12 atoms): 18 s on 16 vCPUs (AMD EPYC).", "HSE06 relaxation of the host's own cell in our DFT code (12 atoms): 77 s on 8 vCPUs (AMD EPYC).", "HSE06 band edges of the host in our DFT code (12 atoms): 34 s on 8 vCPUs (AMD EPYC).", "HSE06 relaxation, with a search for lower states, in our DFT code, 7 runs (72 atoms): 22 to 35 s each on one H200.", "HSE06 relaxation, with a search for lower states, in our DFT code, 3 runs (72 atoms): 25 to 27 s each on one H100.", "DD-RSH-CAM single point, with a search for lower states, in our DFT code, 2 runs (72 atoms): 544 to 658 s each on 8 vCPUs (AMD EPYC, Intel Xeon).", "DD-RSH-CAM relaxation, with a search for lower states, in our DFT code, 5 runs (72 atoms): 457 to 3,314 s each on 8 vCPUs (AMD EPYC).", "DD-RSH-CAM band edges of the host in our DFT code (12 atoms): 44 s on 16 vCPUs (AMD EPYC).", "DD-RSH-CAM relaxation of the host's own cell in our DFT code (12 atoms): 110 s on 8 vCPUs (AMD EPYC).", "DD-RSH-CAM band edges of the host in our DFT code (12 atoms): 155 s on 8 vCPUs (Intel Xeon).", "DD-RSH-CAM relaxation, with a search for lower states, in our DFT code, 9 runs (72 atoms): 35 to 72 s each on one H200.", "HSE06 single point, with a search for lower states, in our DFT code (72 atoms): 22 s on one H200.", "DD-RSH-CAM relaxation, with a search for lower states, in our DFT code (72 atoms): 42 s on one H100.", "HSE06 single point of a reference in our DFT code, 2 runs (2 to 32 atoms): 10 to 114 s each on 8 vCPUs (AMD EPYC).", "r²SCAN single point, with a search for lower states, in our DFT code, 5 runs (72 atoms): 49 to 121 s each on 8 vCPUs (AMD EPYC, Intel Xeon).", "r²SCAN single point of a reference in our DFT code, 2 runs (2 to 32 atoms): 9 to 12 s each on 8 vCPUs (AMD EPYC).", "G₀W₀ of the host in our DFT code (12 atoms): 7 s on 32 vCPUs (AMD EPYC).", "G₀W₀ of a doped supercell in our DFT code, 2 runs (72 atoms): 81 to 164 s each on 16 vCPUs (Intel Xeon)."]}